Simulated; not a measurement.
{"formula": "CaCe2Se2F4", "space_group": "I4/mmm", "property": "effective masses", "method": {"name": "r²SCAN without spin–orbit coupling or phonons, as the bare bands' conductivity masses, averaged over each edge's carriers at 300 K", "program": "The DFT code and BoltzTraP2 26.3.1", "known_error": "We have no test on magnets or on bands as narrow as its holes', whose masses depend strongly on the functional, and whose real carriers often hop as small polarons."}, "notes": ["A carrier's mass is the harmonic mean over directions.", "The distance to the next band is the least at one k-point, among the states within 0.1 eV of the edge.", "The masses are averaged over magnetic domains.", "The moments are held in their order, which a real crystal may have lost at 300 K. Another order, even of nearly the same energy, can halve or double a heavy mass.", "Values are capped at 50 mₑ. A heavier mass is only rough, and the interpolation's noise can make it far too light.", "Coordinates of k are in the reciprocal axes of the conventional cell.", "The remaining notes are on the crystal's structure and ground state.", "r²SCAN leaves the 4f electron of trivalent Ce at the Fermi level, which can make an insulator a metal. A partly filled 4f shell has several states in r²SCAN, and a calculation can end in one that is up to 0.1 eV per atom above the lowest.", "Beside the open 4f shell of trivalent Ce, Eu or Yb, the gap in r²SCAN usually opens at the 4f levels, and was 4 to 8 times too narrow in our tests on five oxides.", "r²SCAN can choose the wrong magnetic order, or give one to a crystal that really has none."], "caution": "Some of these results are doubtful; see the notes after them.", "values": {"electron_mass_mₑ": 0.81, "electron_masses_by_direction_mₑ": {"in the ab plane": 0.57, "along c": 5.3}, "electron_density_of_states_mass_mₑ": 0.96, "effective_density_of_conduction_states_at_300_K_per_cm3": 2.4e+19, "conduction_bottom_at": "zone-boundary point k = (0, 0, 1)", "distance_to_the_next_conduction_band_of_its_spin_eV": 0.15, "hole_mass_mₑ": 4.2, "hole_masses_by_direction_mₑ": {"in the ab plane": 2.8, "along c": "over 50"}, "hole_density_of_states_mass_mₑ": 4.7, "effective_density_of_valence_states_at_300_K_per_cm3": 2.5e+20, "valence_top_at": "zone-boundary point k = (0, 0, 1)", "distance_to_the_next_valence_band_of_its_spin_eV": 1.14}, "structure": {"cell": {"a": 4.018, "c": 19.959}, "sites": [["Ca", "2a", 0, 0, 0], ["Ce", "4e", 0, 0, 0.3536], ["Se", "4e", 0, 0, 0.196], ["F", "8g", 0, 0.5, 0.0656]], "relaxed_in": "r²SCAN", "starting_structure": "a calculated one, made by putting other elements into a structure from the Materials Project or the Crystallography Open Database and relaxing it with the learned potential PET-OMat"}, "ground_state": {"method": "r²SCAN", "program": "dft", "energy_above_hull_meV_per_atom": 9, "magnetic_order": "antiferromagnetic", "kind_of_order_is_decided_in_this_method": false}, "notes_on_the_results": {"notes": ["Holes, whose edge lies at the zone-boundary point k = (0, 0, 1): 2.78 mₑ in the ab plane and 44000 along c, with a harmonic mean of 4.17. Their density-of-states mass, with all bands and valleys, is 4.69 mₑ. At the edge's own wavevector, the next band of its spin lies 1.14 eV lower. Among the states within 0.1 eV of the edge, that vertical distance is no smaller.", "The gap of these bands, 0.58 eV, is well under HSE06's, 2.02, so their edges may be other states than the real ones, or have other shapes.", "The conduction band may be cerium's 4f, which r²SCAN misplaces.", "The remaining notes are on the crystal's structure and ground state.", "The magnetic order is undecided, since the lowest states are too close to rank with confidence.", "The gap depends on the order: in r²SCAN and on the same k-points, another state, with a net moment of 2.0 μB per formula unit, has a gap that is 0.09 eV narrower."]}, "run_times": {"this_property": ["r²SCAN single point with band energies, 8 runs (9 atoms, 243 k-points, spin-polarised): from 65 s to 2.1 min (both of those: bands at 77 k-points) on 16 vCPUs, summing to 12 min.", "BoltzTraP2, band interpolation and Boltzmann transport (9 atoms, 10 bands, 174 irreducible k-points): 10 s on 4 vCPUs (AMD EPYC).", "Together these used 3.3 vCPU-hours."]}}